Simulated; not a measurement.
{"formula": "Mg5Sn2", "space_group": "Cmcm", "property": "relaxed structure and formation energy", "method": {"name": "r²SCAN", "program": "dft", "known_error": "On alloys and other crystals with few anions or none in our tests, it missed measured formation enthalpies by 0.05 eV per atom and volumes by 1.5% on average. Its competing phases and elements may have used any of our builds. Put on one zero, their energies agreed within 0.13 meV per atom in nine of ten, but about one magnetic run in fifty ended in another state."}, "notes": ["A learned potential took the relaxation's first steps, and DFT finished it. No distortion of lower symmetry was looked for, except any that an order of spins or orbitals brings, so the crystal may be unstable against one.", "The values with spin–orbit coupling rest on a further run, with no atom moved. All the others leave it out.", "The hull is built from a list of measured and predicted phases of these elements, in the same method. Most of those were relaxed by a learned potential and then loosely by DFT, which in a few left the potential's cell as it was.", "The states at the Fermi level are averaged over about 0.1 eV.", "A label such as Mg1 counts that element's sites, in the structure's order.", "The formation energy is relative to hcp Mg and grey Sn.", "Our list of phases has no other structure of this formula, so none was compared.", "r²SCAN puts grey tin, the reference for Sn, about 0.1 eV per atom too far below white tin, the metal (against the real difference in Mehl et al., arXiv:2010.07168). So a metal's formation energy can be about 0.1 eV too high for each Sn atom, as our fit to measured intermetallics also finds, with a wide scatter. That changes its energy above the hull only where elemental Sn is a competing phase."], "values": {"formation_energy_eV_per_atom": -0.138, "energy_above_hull_meV_per_atom": 85, "cohesive_energy_eV_per_atom": 2.29, "band_gap_eV": 0.0, "states_at_fermi_level_per_eV_per_atom": 0.35, "unenhanced_sommerfeld_coefficient_mJ_per_K2_per_mol_of_atoms": 0.84, "density_g_per_cm3": 3.58, "volume_Å3_per_atom": 23.76, "magnetic_order": "none", "formation_energy_with_spin_orbit_eV_per_atom": -0.139, "band_gap_with_spin_orbit_eV": 0.0, "states_at_fermi_level_with_spin_orbit_per_eV_per_atom": 0.36, "dimensions_of_bonding": 3, "is_polar": false, "nearest_neighbours_Å": {"Mg–Sn": 2.87}, "neighbours": {"Mg1 and Mg3": "2 Sn at 2.95 to 2.98 Å and 10 Mg at 3.13 to 3.35 Å", "Mg2": "4 Sn at 2.94 Å and 8 Mg (4 at 3.13, 2 at 3.32 and 2 at 3.33 Å)", "Mg4 and Mg5": "5 Sn at 2.87 to 3.17 Å and 4 Mg at 3.31 to 3.35 Å", "Sn1 and Sn2": "9 Mg at 2.87 to 3.17 Å"}, "lowest_mixture_of_other_formulas": [{"formula": "Mg2Sn", "space_group": "Fm-3m", "share_of_atoms": 0.857, "formation_energy_eV_per_atom": -0.26, "structure_is_from": "the Materials Project"}, {"formula": "Mg", "share_of_atoms": 0.143}], "energy_above_that_mixture_meV_per_atom": 85}, "structure": {"cell": {"a": 4.418, "b": 34.01, "c": 4.428}, "sites": [["Mg", "4c", 0, 0.0341, 0.25], ["Mg", "4c", 0, 0.25, 0.25], ["Mg", "4c", 0, 0.4645, 0.25], ["Mg", "4c", 0, 0.677, 0.25], ["Mg", "4c", 0, 0.8922, 0.25], ["Sn", "4c", 0, 0.5927, 0.25], ["Sn", "4c", 0, 0.807, 0.25]], "relaxed_in": "r²SCAN", "before_relaxation": {"source": "a calculated one from the Alexandria database", "space_group": "Cmcm", "cell": {"a": 4.434, "b": 34.488, "c": 4.418}, "sites": [["Mg", "4c", 0, 0.0333, 0.25], ["Mg", "4c", 0, 0.2501, 0.25], ["Mg", "4c", 0, 0.4652, 0.25], ["Mg", "4c", 0, 0.6769, 0.25], ["Mg", "4c", 0, 0.8929, 0.25], ["Sn", "4c", 0, 0.5929, 0.25], ["Sn", "4c", 0, 0.8076, 0.25]]}}, "notes_on_the_results": {"notes": ["The relaxed crystal is itself among the listed phases, one from Alexandria.", "No lower state came from starting with parallel or opposed spins."]}, "run_times": {"relaxation_and_ground_state": ["The learned potential PET-MAD, first guess at the structure, which DFT may not use (14 atoms): 13 s on 4 vCPUs (AMD EPYC).", "r²SCAN single point, 4 runs (14 atoms): from 17 s (120 k-points, light settings) to 49 s (200 k-points, light settings) on 4 vCPUs (Intel Xeon), summing to 2.1 min.", "r²SCAN single point, 8 runs: from 13 s (14 atoms, 120 k-points, spin-polarised, light settings) to 33 s (28 atoms, 100 k-points, spin-polarised, light settings) on 16 vCPUs, summing to 2.9 min.", "r²SCAN relaxation (14 atoms, 140 k-points, 4 steps): 18 s on 16 vCPUs (Intel Xeon).", "r²SCAN single point with band energies (14 atoms, 140 k-points, bands at 166 k-points): 35 s on 16 vCPUs (AMD EPYC).", "r²SCAN single point with density of states (14 atoms, 100 k-points, 800-point k-mesh for the density of states): 19 s on 16 vCPUs (Intel Xeon).", "r²SCAN+SOC single point with density of states (14 atoms, 100 k-points, 800-point k-mesh for the density of states): 41 s on 16 vCPUs (Intel Xeon).", "Together these used 86 vCPU-minutes."]}}